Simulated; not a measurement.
{"formula": "Zr2CrCo3", "space_group": "R-3m", "property": "orbital make-up of the electronic states", "method": {"name": "r²SCAN, with Löwdin's projections of the states", "program": "our DFT code", "known_error": "In our tests on 61 crystals, our DFT code and VASP agreed within 0.05 eV on a centre and 1 point on a share nine times in ten, but another choice of orbitals often changes a share by 10 to 60% of itself, and typically moves a centre by 0.1 eV, or by 0.3 for an early metal's d and 0.7 for a metal's p."}, "notes": ["Our DFT code projects the states on free atoms' orbitals, made orthogonal by Löwdin's method, and our own script averages over energy, so counts and shares are approximate.", "A shell's centre is the mean energy of the middle 80% of its filled states, over all its element's atoms, and its marks are the means around their 10% and 90% points. Its count includes its share of the bonds, so a formally empty shell has one too.", "Energies are from the Fermi level, and states are counted down to −12 eV, or −17 for Zr 4d and Cr 3d. A shell may have gaps between its marks, so its centre is a mean and needn't be a level. Weight in a distant band can pull a mark far out, and the centre too.", "Densities of states are of both spins, and are converged to about 5%, except beside narrow peaks and in dips. Those at the Fermi level are averaged over about 0.1 eV, so beside a steep edge they take in its tail.", "The rest of the states lies in shells that aren't named, such as most elements' outer s, or in no orbital, as between the atoms. Most metals' empty p shells aren't projected on, so their neighbours' counts and shares take in part of that weight.", "The remaining notes are on the crystal's structure and ground state.", "r²SCAN puts the magnetic metals Cr, Fe and Co too low in energy beside many of their compounds, so one that has been made can seem unstable, most of all where that element is among its competing phases.", "r²SCAN can give a metal moments that are too large, or that the real one lacks, and can choose the wrong order."], "structure": {"cell": {"a": 4.973, "c": 12.175}, "sites": [["Zr", "6c", 0, 0, 0.3748], ["Cr", "3a", 0, 0, 0], ["Co", "9d", 0.5, 0, 0.5]], "relaxed_in": "r²SCAN", "starting_structure": "a calculated one from the Alexandria database"}, "values": {"filled_shells": {"Zr 4d": {"electrons_per_atom": 3.2, "centre_eV": -2.27, "lower_mark_eV": -4.3, "upper_mark_eV": -0.6}, "Cr 3d": {"electrons_per_atom": 5.2, "centre_eV": -1.7, "lower_mark_eV": -3.8, "upper_mark_eV": -0.4}, "Co 3d": {"electrons_per_atom": 7.8, "centre_eV": -2.33, "lower_mark_eV": -3.8, "upper_mark_eV": -0.8}}, "states_at_the_fermi_level_per_eV_per_atom": 0.76, "mean_states_per_eV_per_atom_in_ranges_from_the_fermi_level": {"−1.5 to 0 eV": 1.22, "−0.3 to 0 eV": 1.06, "0 to 0.3 eV": 0.8, "0 to 1.5 eV": 1.0}, "shares_at_the_fermi_level_percent": {"Co 3d": 37, "Zr 4d": 28, "Cr 3d": 19, "the rest": 17}, "states_at_the_fermi_level_per_eV_per_atom_of_its_element": {"Zr 4d": 0.63, "Cr 3d": 0.87, "Co 3d": 0.56}}, "ground_state": {"method": "r²SCAN", "program": "our DFT code", "energy_above_hull_meV_per_atom": 107, "magnetic_order": "ferromagnetic"}, "notes_on_the_results": {"notes": ["Within 1.5 eV of the Fermi level the density of states, per eV and atom and averaged over about 0.1 eV, is highest (1.99) at the lower end of that range. Within 1.5 eV of the Fermi level it is lowest (0.75) at +1.25 eV."]}, "run_times": {"this_property": ["Our DFT code, r²SCAN single point with density of states (6 atoms, 9×9×9 k-mesh, 16×16×16 k-mesh for the density of states, spin-polarised): 34 s on 16 vCPUs (AMD EPYC)."]}}